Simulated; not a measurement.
{"material": "amorphous Sn₀.₇Hf₀.₃O₂ on GaN", "family": "amorphous insulators on GaN and silicon carbide", "design": {"channel": "GaN", "host": "Sn", "guest": "Hf", "share": 0.3, "nitrogen": 0}, "what": "one periodic stack of amorphous Sn₀.₇Hf₀.₃O₂ and GaN(0001), with two interfaces", "formula": "Ga120Hf11Sn26H18N120O83", "method": "Quenched from the melt with the learned potential PET-MAD, and partly relaxed in r²SCAN with the channel's inner planes held. The barriers use this stack's line-up, HSE06 edges for the channel, and dielectric-dependent PBE0 edges for the vibrating glass. The channel is two mirrored halves, whose backs are capped with hydrogen and face each other across a gap.", "check_against_measurements": {"summary": "Barriers for holes were compared with 18 photoemission values from three groups, mostly of simple oxides on GaN. A change of insulator within one group's values was 0.63 eV off, against 1.03 eV for predicting no change, but among the metal oxides alone it was hardly better than predicting no change. Barriers for electrons failed the same check (1.6 eV off, no better than no change), and oxynitrides, the interface's own dipole and the other properties are unchecked.", "properties": {"barrier for holes": {"bar": "missed, with an error in a change of 0.63 eV, where 0.5 was allowed and predicting no change gives 1.03", "least_change_taken_as_resolved": "0.65 eV"}}, "failed": {"barrier for electrons": "an error in a change of 1.63 eV, against a bar of 0.50 and 1.60 for predicting no change"}}, "known_limit": "Against 12 measured cases on GaN and SiC, ten of this method's conduction edges were within about 0.8 eV, as often high as low. MgO's was about 3 eV too low, and that of an oxide of Al and Ti 1.5 eV too high. So a change in the barrier for electrons between insulators was no better than predicting none.", "caveats": ["By our own rule, a cell is partly crystallised if its cations' strongest Bragg peak is over half a perfect crystal's. Glassy ones have 0.15 to 0.4 of it, and some lie between.", "The hybrid's gaps of these glasses can miss those of real films by about 2 eV either way. Silica's is 9.9 eV against a measured 8.9 (Afanas'ev and Stesmans, 2000), and MgO's barriers on GaN are 2.3 eV for holes and 0.1 for electrons, against a measured 1.2 and 2.8 (Supardan and colleagues, 2019)."], "quench_ps": 13.8, "partly_crystallised": false, "strongest_bragg_peak_of_the_cations": 0.314, "barriers_ev": {"electrons": -0.547, "holes": 1.314}, "r2scan_gap_at_one_k_point_ev": 1.672, "largest_force_left_ev_angstrom": 0.549, "structure_from_learned_potential": {"lattice_angstrom": [[9.567, 5.524, 0.0], [-9.567, 5.524, 0.0], [0.0, 0.0, 45.996]], "sites_fractional": [["Ga", 0.9951, 0.4978, 0.6085], ["Ga", 0.1699, 0.8313, 0.6107], ["Ga", 0.0055, 0.0001, 0.6112], ["Ga", 0.1634, 0.3327, 0.6104], ["Ga", 0.3327, 0.6636, 0.6101], ["Ga", 0.3291, 0.1638, 0.6073], ["Ga", 0.4973, 0.4957, 0.6086], ["Ga", 0.668, 0.8333, 0.6088], ["Ga", 0.5019, 0.0009, 0.6106], ["Ga", 0.6661, 0.3329, 0.6088], ["Ga", 0.8354, 0.6665, 0.6097], ["Ga", 0.8328, 0.1662, 0.6099], ["N", 0.1658, 0.6641, 0.5964], ["N", 0.334, 0.9979, 0.5958], ["N", 0.1638, 0.1663, 0.5954], ["N", 0.3321, 0.4977, 0.5957], ["N", 0.4999, 0.8322, 0.596], ["N", 0.4979, 0.3305, 0.5952], ["N", 0.6666, 0.6644, 0.5963], ["N", 0.8375, 1.0, 0.5966], ["N", 0.6672, 0.1674, 0.5956], ["N", 0.8304, 0.5004, 0.595], ["N", 0.0031, 0.8319, 0.5963], ["N", 0.997, 0.3326, 0.5953], ["Ga", 0.1668, 0.6666, 0.5538], ["Ga", 0.3336, 0.9992, 0.5536], ["Ga", 0.1655, 0.1666, 0.5534], ["Ga", 0.3326, 0.4995, 0.5536], ["Ga", 0.4998, 0.8332, 0.5538], ["Ga", 0.4999, 0.333, 0.5531], ["Ga", 0.6669, 0.6663, 0.5536], ["Ga", 0.8347, 0.0005, 0.5539], ["Ga", 0.6668, 0.1666, 0.5535], ["Ga", 0.833, 0.5002, 0.5531], ["Ga", 0.0008, 0.8334, 0.5539], ["Ga", 0.9996, 0.3329, 0.5535], ["N", 0.0, 0.5, 0.5396], ["N", 0.1667, 0.8333, 0.5396], ["N", 0.0, 0.0, 0.5396], ["N", 0.1667, 0.3333, 0.5396], ["N", 0.3333, 0.6667, 0.5396], ["N", 0.3333, 0.1667, 0.5396], ["N", 0.5, 0.5, 0.5396], ["N", 0.6667, 0.8333, 0.5396], ["N", 0.5, 0.0, 0.5396], ["N", 0.6667, 0.3333, 0.5396], ["N", 0.8333, 0.6667, 0.5396], ["N", 0.8333, 0.1667, 0.5396], ["Ga", 0.0, 0.5, 0.4971], ["Ga", 0.1667, 0.8333, 0.4971], ["Ga", 0.0, 0.0, 0.4971], ["Ga", 0.1667, 0.3333, 0.4971], ["Ga", 0.3333, 0.6667, 0.4971], ["Ga", 0.3333, 0.1667, 0.4971], ["Ga", 0.5, 0.5, 0.4971], ["Ga", 0.6667, 0.8333, 0.4971], ["Ga", 0.5, 0.0, 0.4971], ["Ga", 0.6667, 0.3333, 0.4971], ["Ga", 0.8333, 0.6667, 0.4971], ["Ga", 0.8333, 0.1667, 0.4971], ["N", 0.1667, 0.6667, 0.4832], ["N", 0.3333, 1.0, 0.4832], ["N", 0.1667, 0.1667, 0.4832], ["N", 0.3333, 0.5, 0.4832], ["N", 0.5, 0.8333, 0.4832], ["N", 0.5, 0.3333, 0.4832], ["N", 0.6667, 0.6667, 0.4832], ["N", 0.8333, 1.0, 0.4832], ["N", 0.6667, 0.1667, 0.4832], ["N", 0.8333, 0.5, 0.4832], ["N", 0.0, 0.8333, 0.4832], ["N", 1.0, 0.3333, 0.4832], ["Ga", 0.1667, 0.6667, 0.4406], ["Ga", 0.3333, 1.0, 0.4406], ["Ga", 0.1667, 0.1667, 0.4406], ["Ga", 0.3333, 0.5, 0.4406], ["Ga", 0.5, 0.8333, 0.4406], ["Ga", 0.5, 0.3333, 0.4406], ["Ga", 0.6667, 0.6667, 0.4406], ["Ga", 0.8333, 1.0, 0.4406], ["Ga", 0.6667, 0.1667, 0.4406], ["Ga", 0.8333, 0.5, 0.4406], ["Ga", 0.0, 0.8333, 0.4406], ["Ga", 1.0, 0.3333, 0.4406], ["N", 0.0, 0.5, 0.4267], ["N", 0.1667, 0.8333, 0.4267], ["N", 0.0, 0.0, 0.4267], ["N", 0.1667, 0.3333, 0.4267], ["N", 0.3333, 0.6667, 0.4267], ["N", 0.3333, 0.1667, 0.4267], ["N", 0.5, 0.5, 0.4267], ["N", 0.6667, 0.8333, 0.4267], ["N", 0.5, 0.0, 0.4267], ["N", 0.6667, 0.3333, 0.4267], ["N", 0.8333, 0.6667, 0.4267], ["N", 0.8333, 0.1667, 0.4267], ["Ga", 0.0, 0.5, 0.3841], ["Ga", 0.1667, 0.8333, 0.3841], ["Ga", 0.0, 0.0, 0.3841], ["Ga", 0.1667, 0.3333, 0.3841], ["Ga", 0.3333, 0.6667, 0.3841], ["Ga", 0.3333, 0.1667, 0.3841], ["Ga", 0.5, 0.5, 0.3841], ["Ga", 0.6667, 0.8333, 0.3841], ["Ga", 0.5, 0.0, 0.3841], ["Ga", 0.6667, 0.3333, 0.3841], ["Ga", 0.8333, 0.6667, 0.3841], ["Ga", 0.8333, 0.1667, 0.3841], ["N", 0.1667, 0.6667, 0.3702], ["N", 0.3333, 1.0, 0.3702], ["N", 0.1667, 0.1667, 0.3702], ["N", 0.3333, 0.5, 0.3702], ["N", 0.5, 0.8333, 0.3702], ["N", 0.5, 0.3333, 0.3702], ["N", 0.6667, 0.6667, 0.3702], ["N", 0.8333, 1.0, 0.3702], ["N", 0.6667, 0.1667, 0.3702], ["N", 0.8333, 0.5, 0.3702], ["N", 0.0, 0.8333, 0.3702], ["N", 1.0, 0.3333, 0.3702], ["H", 0.3333, 1.0, 0.348], ["H", 0.1667, 0.1667, 0.348], ["H", 0.3333, 0.5, 0.348], ["H", 0.5, 0.8333, 0.348], ["H", 0.6667, 0.6667, 0.348], ["H", 0.6667, 0.1667, 0.348], ["H", 0.8333, 0.5, 0.348], ["H", 0.0, 0.8333, 0.348], ["H", 1.0, 0.3333, 0.348], ["Ga", 0.9923, 0.4983, 0.9965], ["Ga", 0.1667, 0.8349, 0.0004], ["Ga", 0.9967, 0.0017, 0.0], ["Ga", 0.1592, 0.3332, 0.0002], ["Ga", 0.3314, 0.6681, 0.9985], ["Ga", 0.3308, 0.1663, 0.0017], ["Ga", 0.4983, 0.5017, 0.9997], ["Ga", 0.6653, 0.8324, 0.001], ["Ga", 0.5, 0.0011, 0.9999], ["Ga", 0.6641, 0.3345, 0.9982], ["Ga", 0.8322, 0.6685, 0.0009], ["Ga", 0.8286, 0.1636, 0.9983], ["N", 0.1626, 0.6648, 0.0123], ["N", 0.3323, 0.0007, 0.0146], ["N", 0.1633, 0.1668, 0.014], ["N", 0.3299, 0.5, 0.0135], ["N", 0.4988, 0.8337, 0.014], ["N", 0.4969, 0.3348, 0.0137], ["N", 0.6636, 0.6646, 0.0143], ["N", 0.8308, 0.9988, 0.0144], ["N", 0.6651, 0.1693, 0.0134], ["N", 0.8302, 0.5006, 0.0139], ["N", 0.9999, 0.836, 0.014], ["N", 0.9935, 0.3333, 0.013], ["Ga", 0.1657, 0.6654, 0.0553], ["Ga", 0.3336, 0.9999, 0.0566], ["Ga", 0.1661, 0.1667, 0.0564], ["Ga", 0.3331, 0.5003, 0.0558], ["Ga", 0.4996, 0.8333, 0.0561], ["Ga", 0.5007, 0.3341, 0.056], ["Ga", 0.6663, 0.666, 0.0565], ["Ga", 0.8331, 0.0003, 0.0564], ["Ga", 0.6669, 0.1675, 0.0556], ["Ga", 0.8333, 0.4994, 0.0558], ["Ga", 0.0002, 0.8339, 0.0563], ["Ga", 0.9987, 0.3334, 0.0555], ["N", 0.0, 0.5, 0.0704], ["N", 0.1667, 0.8333, 0.0704], ["N", 0.0, 0.0, 0.0704], ["N", 0.1667, 0.3333, 0.0704], ["N", 0.3333, 0.6667, 0.0704], ["N", 0.3333, 0.1667, 0.0704], ["N", 0.5, 0.5, 0.0704], ["N", 0.6667, 0.8333, 0.0704], ["N", 0.5, 0.0, 0.0704], ["N", 0.6667, 0.3333, 0.0704], ["N", 0.8333, 0.6667, 0.0704], ["N", 0.8333, 0.1667, 0.0704], ["Ga", 0.0, 0.5, 0.1129], ["Ga", 0.1667, 0.8333, 0.1129], ["Ga", 0.0, 0.0, 0.1129], ["Ga", 0.1667, 0.3333, 0.1129], ["Ga", 0.3333, 0.6667, 0.1129], ["Ga", 0.3333, 0.1667, 0.1129], ["Ga", 0.5, 0.5, 0.1129], ["Ga", 0.6667, 0.8333, 0.1129], ["Ga", 0.5, 0.0, 0.1129], ["Ga", 0.6667, 0.3333, 0.1129], ["Ga", 0.8333, 0.6667, 0.1129], ["Ga", 0.8333, 0.1667, 0.1129], ["N", 0.1667, 0.6667, 0.1268], ["N", 0.3333, 1.0, 0.1268], ["N", 0.1667, 0.1667, 0.1268], ["N", 0.3333, 0.5, 0.1268], ["N", 0.5, 0.8333, 0.1268], ["N", 0.5, 0.3333, 0.1268], ["N", 0.6667, 0.6667, 0.1268], ["N", 0.8333, 1.0, 0.1268], ["N", 0.6667, 0.1667, 0.1268], ["N", 0.8333, 0.5, 0.1268], ["N", 0.0, 0.8333, 0.1268], ["N", 1.0, 0.3333, 0.1268], ["Ga", 0.1667, 0.6667, 0.1694], ["Ga", 0.3333, 1.0, 0.1694], ["Ga", 0.1667, 0.1667, 0.1694], ["Ga", 0.3333, 0.5, 0.1694], ["Ga", 0.5, 0.8333, 0.1694], ["Ga", 0.5, 0.3333, 0.1694], ["Ga", 0.6667, 0.6667, 0.1694], ["Ga", 0.8333, 1.0, 0.1694], ["Ga", 0.6667, 0.1667, 0.1694], ["Ga", 0.8333, 0.5, 0.1694], ["Ga", 0.0, 0.8333, 0.1694], ["Ga", 1.0, 0.3333, 0.1694], ["N", 0.0, 0.5, 0.1833], ["N", 0.1667, 0.8333, 0.1833], ["N", 0.0, 0.0, 0.1833], ["N", 0.1667, 0.3333, 0.1833], ["N", 0.3333, 0.6667, 0.1833], ["N", 0.3333, 0.1667, 0.1833], ["N", 0.5, 0.5, 0.1833], ["N", 0.6667, 0.8333, 0.1833], ["N", 0.5, 0.0, 0.1833], ["N", 0.6667, 0.3333, 0.1833], ["N", 0.8333, 0.6667, 0.1833], ["N", 0.8333, 0.1667, 0.1833], ["Ga", 0.0, 0.5, 0.2259], ["Ga", 0.1667, 0.8333, 0.2259], ["Ga", 0.0, 0.0, 0.2259], ["Ga", 0.1667, 0.3333, 0.2259], ["Ga", 0.3333, 0.6667, 0.2259], ["Ga", 0.3333, 0.1667, 0.2259], ["Ga", 0.5, 0.5, 0.2259], ["Ga", 0.6667, 0.8333, 0.2259], ["Ga", 0.5, 0.0, 0.2259], ["Ga", 0.6667, 0.3333, 0.2259], ["Ga", 0.8333, 0.6667, 0.2259], ["Ga", 0.8333, 0.1667, 0.2259], ["N", 0.1667, 0.6667, 0.2398], ["N", 0.3333, 1.0, 0.2398], ["N", 0.1667, 0.1667, 0.2398], ["N", 0.3333, 0.5, 0.2398], ["N", 0.5, 0.8333, 0.2398], ["N", 0.5, 0.3333, 0.2398], ["N", 0.6667, 0.6667, 0.2398], ["N", 0.8333, 1.0, 0.2398], ["N", 0.6667, 0.1667, 0.2398], ["N", 0.8333, 0.5, 0.2398], ["N", 0.0, 0.8333, 0.2398], ["N", 1.0, 0.3333, 0.2398], ["H", 0.3333, 1.0, 0.262], ["H", 0.1667, 0.1667, 0.262], ["H", 0.3333, 0.5, 0.262], ["H", 0.5, 0.8333, 0.262], ["H", 0.6667, 0.6667, 0.262], ["H", 0.6667, 0.1667, 0.262], ["H", 0.8333, 0.5, 0.262], ["H", 0.0, 0.8333, 0.262], ["H", 1.0, 0.3333, 0.262], ["O", 0.1199, 0.5349, 0.696], ["O", 0.4059, 0.148, 0.6968], ["O", 0.989, 0.2627, 0.7096], ["Sn", 0.6564, 0.9959, 0.6736], ["O", 0.4463, 0.2877, 0.8571], ["O", 0.195, 0.9745, 0.9094], ["Sn", 0.8184, 0.5061, 0.6762], ["Sn", 0.3594, 0.0261, 0.9383], ["O", 0.0911, 0.6346, 0.7556], ["Sn", 0.4775, 0.315, 0.6706], ["O", 0.6678, 0.2284, 0.8349], ["O", 0.9811, 0.9922, 0.959], ["Sn", 0.6197, 0.0292, 0.8875], ["Hf", 0.209, 0.9859, 0.6776], ["O", 0.4835, 0.5083, 0.9579], ["O", 0.08, 0.7336, 0.8116], ["O", 0.9363, 0.7235, 0.8547], ["Sn", 0.806, 0.9862, 0.9358], ["O", 0.7483, 0.3718, 0.7543], ["Sn", 0.1907, 0.6426, 0.7943], ["O", 0.3176, 0.1613, 0.6474], ["O", 0.5841, 0.4901, 0.7939], ["O", 0.2186, 0.6448, 0.8377], ["Hf", 0.4932, 0.4658, 0.8833], ["O", 0.0523, 0.3584, 0.8656], ["Sn", 0.5107, 0.9096, 0.7633], ["O", 0.3559, 0.6806, 0.9593], ["O", 0.4897, 0.9991, 0.9606], ["O", 0.6802, 0.8342, 0.6491], ["O", 0.8493, 0.6837, 0.9607], ["O", 0.3834, 0.5139, 0.8515], ["Sn", 0.2841, 0.1158, 0.8762], ["O", 0.8274, 0.3514, 0.6974], ["Hf", 0.8209, 0.2987, 0.7982], ["O", 0.6434, 0.062, 0.7959], ["O", 0.8821, 0.8827, 0.9087], ["O", 0.6113, 0.6657, 0.8979], ["O", 0.6306, 0.4195, 0.7023], ["O", 0.8138, 0.9794, 0.6941], ["O", 0.0276, 0.8981, 0.703], ["O", 0.4869, 0.4819, 0.6494], ["O", 0.1944, 0.6776, 0.8897], ["O", 0.9264, 0.1733, 0.8114], ["O", 0.5534, 0.6093, 0.7492], ["O", 0.5013, 0.9215, 0.8552], ["Sn", 0.0127, 0.8501, 0.9371], ["Sn", 0.7643, 0.9585, 0.8061], ["Hf", 0.8823, 0.6859, 0.8088], ["O", 0.9252, 0.6066, 0.7128], ["O", 0.8018, 0.4682, 0.8111], ["O", 0.2797, 0.968, 0.849], ["Sn", 0.0819, 0.2673, 0.7788], ["O", 0.8602, 0.6784, 0.7633], ["Hf", 0.6611, 0.5172, 0.7499], ["O", 0.8075, 0.1306, 0.9598], ["O", 0.4489, 0.175, 0.8042], ["O", 0.6558, 0.3567, 0.6487], ["O", 0.1712, 0.9571, 0.7596], ["O", 0.9971, 0.089, 0.7564], ["O", 0.3402, 0.6501, 0.6497], ["O", 0.8502, 0.672, 0.6506], ["Sn", 0.8501, 0.0869, 0.7319], ["Sn", 0.3129, 0.3363, 0.9429], ["O", 0.7748, 0.9958, 0.8503], ["O", 0.853, 0.8434, 0.8091], ["Sn", 0.9582, 0.1532, 0.8629], ["O", 0.3611, 0.8598, 0.7949], ["O", 0.5708, 0.7904, 0.8056], ["O", 0.9694, 0.4951, 0.9572], ["O", 0.0279, 0.9734, 0.6506], ["Hf", 0.9786, 0.4428, 0.7321], ["O", 0.706, 0.9347, 0.7585], ["Sn", 0.3567, 0.5533, 0.7447], ["O", 0.2603, 0.2674, 0.784], ["Sn", 0.496, 0.5945, 0.8144], ["O", 0.3744, 0.5088, 0.7031], ["O", 0.3568, 0.2808, 0.9057], ["O", 0.3698, 0.7392, 0.7426], ["O", 0.1374, 0.322, 0.6489], ["O", 0.8249, 0.1629, 0.6502], ["O", 0.1779, 0.8706, 0.9602], ["Hf", 0.1418, 0.7617, 0.8572], ["O", 0.6527, 0.3558, 0.9591], ["O", 0.6917, 0.4833, 0.901], ["O", 0.4748, 0.0665, 0.7508], ["O", 0.3308, 0.1737, 0.9604], ["O", 0.2292, 0.8503, 0.7059], ["Sn", 0.475, 0.0234, 0.8237], ["O", 0.1525, 0.4243, 0.7483], ["Sn", 0.3301, 0.1423, 0.7682], ["Sn", 0.8593, 0.8412, 0.6761], ["O", 0.9515, 0.6798, 0.911], ["O", 0.5164, 0.0119, 0.6498], ["O", 0.8821, 0.254, 0.7588], ["O", 0.4859, 0.3066, 0.7469], ["O", 0.1495, 0.3203, 0.9602], ["Sn", 0.2279, 0.5313, 0.8734], ["O", 0.9572, 0.4768, 0.648], ["O", 0.4883, 0.8101, 0.6904], ["O", 0.2042, 0.8378, 0.6508], ["O", 0.8279, 0.1234, 0.8994], ["O", 0.3264, 0.5575, 0.7899], ["Sn", 0.7996, 0.6903, 0.8865], ["O", 0.1156, 0.1185, 0.8623], ["O", 0.6383, 0.5559, 0.8469], ["O", 0.5993, 0.89, 0.9164], ["O", 0.694, 0.6845, 0.6948], ["O", 0.0315, 0.4309, 0.7977], ["O", 0.3471, 0.5111, 0.9075], ["Hf", 0.5006, 0.6925, 0.9349], ["Sn", 0.0521, 0.7834, 0.7373], ["Sn", 0.8141, 0.5049, 0.9386], ["O", 0.6722, 0.8104, 0.9609], ["Hf", 0.6043, 0.2281, 0.7252], ["O", 0.6676, 0.0875, 0.7128], ["Sn", 0.9941, 0.3368, 0.6709], ["Hf", 0.5128, 0.6448, 0.6774], ["O", 0.4743, 0.0869, 0.9005], ["Sn", 0.2741, 0.725, 0.6831], ["Hf", 0.5953, 0.3614, 0.8263]]}, "structure_after_r2scan": {"lattice_angstrom": [[9.567, 5.524, 0.0], [-9.567, 5.524, 0.0], [0.0, 0.0, 45.996]], "sites_fractional": [["Ga", 0.9945, 0.4986, 0.6083], ["Ga", 0.1697, 0.8325, 0.6107], ["Ga", 0.0034, 0.0001, 0.6113], ["Ga", 0.1617, 0.3327, 0.611], ["Ga", 0.3322, 0.6636, 0.6102], ["Ga", 0.3287, 0.1643, 0.6068], ["Ga", 0.4962, 0.496, 0.609], ["Ga", 0.6668, 0.8329, 0.6096], ["Ga", 0.5, 0.001, 0.6105], ["Ga", 0.6645, 0.3331, 0.6088], ["Ga", 0.8336, 0.6689, 0.6098], ["Ga", 0.8312, 0.1667, 0.6104], ["N", 0.1657, 0.6648, 0.5966], ["N", 0.3332, 0.9981, 0.5956], ["N", 0.1621, 0.1669, 0.5957], ["N", 0.3309, 0.4973, 0.596], ["N", 0.4998, 0.8325, 0.5964], ["N", 0.4975, 0.3319, 0.5951], ["N", 0.6648, 0.665, 0.5965], ["N", 0.8352, 0.9999, 0.5972], ["N", 0.6661, 0.1676, 0.5959], ["N", 0.8296, 0.502, 0.5954], ["N", 0.0024, 0.8328, 0.5965], ["N", 0.9956, 0.3325, 0.5956], ["Ga", 0.1669, 0.6668, 0.5538], ["Ga", 0.3336, 0.9992, 0.5534], ["Ga", 0.1651, 0.1668, 0.5535], ["Ga", 0.3325, 0.4994, 0.5537], ["Ga", 0.5, 0.8334, 0.5539], ["Ga", 0.5, 0.3335, 0.5529], ["Ga", 0.6666, 0.6665, 0.5536], ["Ga", 0.8342, 0.0004, 0.5541], ["Ga", 0.6667, 0.1666, 0.5536], ["Ga", 0.8328, 0.5005, 0.5532], ["Ga", 0.0008, 0.8336, 0.5539], ["Ga", 0.9995, 0.3328, 0.5535], ["N", 0.0, 0.5, 0.5396], ["N", 0.1667, 0.8333, 0.5396], ["N", 0.0, 0.0, 0.5396], ["N", 0.1667, 0.3333, 0.5396], ["N", 0.3333, 0.6667, 0.5396], ["N", 0.3333, 0.1667, 0.5396], ["N", 0.5, 0.5, 0.5396], ["N", 0.6667, 0.8333, 0.5396], ["N", 0.5, 0.0, 0.5396], ["N", 0.6667, 0.3333, 0.5396], ["N", 0.8333, 0.6667, 0.5396], ["N", 0.8333, 0.1667, 0.5396], ["Ga", 0.0, 0.5, 0.4971], ["Ga", 0.1667, 0.8333, 0.4971], ["Ga", 0.0, 0.0, 0.4971], ["Ga", 0.1667, 0.3333, 0.4971], ["Ga", 0.3333, 0.6667, 0.4971], ["Ga", 0.3333, 0.1667, 0.4971], ["Ga", 0.5, 0.5, 0.4971], ["Ga", 0.6667, 0.8333, 0.4971], ["Ga", 0.5, 0.0, 0.4971], ["Ga", 0.6667, 0.3333, 0.4971], ["Ga", 0.8333, 0.6667, 0.4971], ["Ga", 0.8333, 0.1667, 0.4971], ["N", 0.1667, 0.6667, 0.4832], ["N", 0.3333, 1.0, 0.4832], ["N", 0.1667, 0.1667, 0.4832], ["N", 0.3333, 0.5, 0.4832], ["N", 0.5, 0.8333, 0.4832], ["N", 0.5, 0.3333, 0.4832], ["N", 0.6667, 0.6667, 0.4832], ["N", 0.8333, 1.0, 0.4832], ["N", 0.6667, 0.1667, 0.4832], ["N", 0.8333, 0.5, 0.4832], ["N", 0.0, 0.8333, 0.4832], ["N", 1.0, 0.3333, 0.4832], ["Ga", 0.1667, 0.6667, 0.4406], ["Ga", 0.3333, 1.0, 0.4406], ["Ga", 0.1667, 0.1667, 0.4406], ["Ga", 0.3333, 0.5, 0.4406], ["Ga", 0.5, 0.8333, 0.4406], ["Ga", 0.5, 0.3333, 0.4406], ["Ga", 0.6667, 0.6667, 0.4406], ["Ga", 0.8333, 1.0, 0.4406], ["Ga", 0.6667, 0.1667, 0.4406], ["Ga", 0.8333, 0.5, 0.4406], ["Ga", 0.0, 0.8333, 0.4406], ["Ga", 1.0, 0.3333, 0.4406], ["N", 0.0, 0.5, 0.4267], ["N", 0.1667, 0.8333, 0.4267], ["N", 0.0, 0.0, 0.4267], ["N", 0.1667, 0.3333, 0.4267], ["N", 0.3333, 0.6667, 0.4267], ["N", 0.3333, 0.1667, 0.4267], ["N", 0.5, 0.5, 0.4267], ["N", 0.6667, 0.8333, 0.4267], ["N", 0.5, 0.0, 0.4267], ["N", 0.6667, 0.3333, 0.4267], ["N", 0.8333, 0.6667, 0.4267], ["N", 0.8333, 0.1667, 0.4267], ["Ga", 0.0, 0.5, 0.3841], ["Ga", 0.1667, 0.8333, 0.3841], ["Ga", 0.0, 0.0, 0.3841], ["Ga", 0.1667, 0.3333, 0.3841], ["Ga", 0.3333, 0.6667, 0.3841], ["Ga", 0.3333, 0.1667, 0.3841], ["Ga", 0.5, 0.5, 0.3841], ["Ga", 0.6667, 0.8333, 0.3841], ["Ga", 0.5, 0.0, 0.3841], ["Ga", 0.6667, 0.3333, 0.3841], ["Ga", 0.8333, 0.6667, 0.3841], ["Ga", 0.8333, 0.1667, 0.3841], ["N", 0.1667, 0.6667, 0.3702], ["N", 0.3333, 1.0, 0.3702], ["N", 0.1667, 0.1667, 0.3702], ["N", 0.3333, 0.5, 0.3702], ["N", 0.5, 0.8333, 0.3702], ["N", 0.5, 0.3333, 0.3702], ["N", 0.6667, 0.6667, 0.3702], ["N", 0.8333, 1.0, 0.3702], ["N", 0.6667, 0.1667, 0.3702], ["N", 0.8333, 0.5, 0.3702], ["N", 0.0, 0.8333, 0.3702], ["N", 1.0, 0.3333, 0.3702], ["H", 0.3333, 1.0, 0.348], ["H", 0.1667, 0.1667, 0.348], ["H", 0.3333, 0.5, 0.348], ["H", 0.5, 0.8333, 0.348], ["H", 0.6667, 0.6667, 0.348], ["H", 0.6667, 0.1667, 0.348], ["H", 0.8333, 0.5, 0.348], ["H", 0.0, 0.8333, 0.348], ["H", 1.0, 0.3333, 0.348], ["Ga", 0.9991, 0.4982, 0.9984], ["Ga", 0.1704, 0.8354, 0.9999], ["Ga", 0.9998, 0.0011, 0.0002], ["Ga", 0.1631, 0.3329, 0.0005], ["Ga", 0.3347, 0.6682, 0.9991], ["Ga", 0.3355, 0.1648, 0.0027], ["Ga", 0.5009, 0.5025, 0.0006], ["Ga", 0.6683, 0.8325, 0.0012], ["Ga", 0.5034, 0.9999, 0.0004], ["Ga", 0.6672, 0.3338, 0.0002], ["Ga", 0.8372, 0.668, 0.9998], ["Ga", 0.8315, 0.1627, 0.9985], ["N", 0.1671, 0.6669, 0.0127], ["N", 0.3356, 0.9994, 0.0148], ["N", 0.1673, 0.1659, 0.014], ["N", 0.3324, 0.5001, 0.014], ["N", 0.5022, 0.833, 0.0144], ["N", 0.4997, 0.3353, 0.0143], ["N", 0.669, 0.665, 0.0138], ["N", 0.8343, 0.9986, 0.0145], ["N", 0.6684, 0.1677, 0.0139], ["N", 0.8354, 0.5019, 0.0142], ["N", 0.0032, 0.8355, 0.0136], ["N", 0.9971, 0.3313, 0.0134], ["Ga", 0.1665, 0.6662, 0.0556], ["Ga", 0.3338, 0.9994, 0.0568], ["Ga", 0.1663, 0.1665, 0.0565], ["Ga", 0.3331, 0.5003, 0.0562], ["Ga", 0.5001, 0.8333, 0.0564], ["Ga", 0.5007, 0.3343, 0.0566], ["Ga", 0.6673, 0.6663, 0.0564], ["Ga", 0.8335, 0.0004, 0.0564], ["Ga", 0.6673, 0.1669, 0.056], ["Ga", 0.834, 0.5004, 0.0561], ["Ga", 0.0005, 0.8337, 0.0561], ["Ga", 0.999, 0.333, 0.0558], ["N", 0.0, 0.5, 0.0704], ["N", 0.1667, 0.8333, 0.0704], ["N", 0.0, 0.0, 0.0704], ["N", 0.1667, 0.3333, 0.0704], ["N", 0.3333, 0.6667, 0.0704], ["N", 0.3333, 0.1667, 0.0704], ["N", 0.5, 0.5, 0.0704], ["N", 0.6667, 0.8333, 0.0704], ["N", 0.5, 0.0, 0.0704], ["N", 0.6667, 0.3333, 0.0704], ["N", 0.8333, 0.6667, 0.0704], ["N", 0.8333, 0.1667, 0.0704], ["Ga", 0.0, 0.5, 0.1129], ["Ga", 0.1667, 0.8333, 0.1129], ["Ga", 0.0, 0.0, 0.1129], ["Ga", 0.1667, 0.3333, 0.1129], ["Ga", 0.3333, 0.6667, 0.1129], ["Ga", 0.3333, 0.1667, 0.1129], ["Ga", 0.5, 0.5, 0.1129], ["Ga", 0.6667, 0.8333, 0.1129], ["Ga", 0.5, 0.0, 0.1129], ["Ga", 0.6667, 0.3333, 0.1129], ["Ga", 0.8333, 0.6667, 0.1129], ["Ga", 0.8333, 0.1667, 0.1129], ["N", 0.1667, 0.6667, 0.1268], ["N", 0.3333, 1.0, 0.1268], ["N", 0.1667, 0.1667, 0.1268], ["N", 0.3333, 0.5, 0.1268], ["N", 0.5, 0.8333, 0.1268], ["N", 0.5, 0.3333, 0.1268], ["N", 0.6667, 0.6667, 0.1268], ["N", 0.8333, 1.0, 0.1268], ["N", 0.6667, 0.1667, 0.1268], ["N", 0.8333, 0.5, 0.1268], ["N", 0.0, 0.8333, 0.1268], ["N", 1.0, 0.3333, 0.1268], ["Ga", 0.1667, 0.6667, 0.1694], ["Ga", 0.3333, 1.0, 0.1694], ["Ga", 0.1667, 0.1667, 0.1694], ["Ga", 0.3333, 0.5, 0.1694], ["Ga", 0.5, 0.8333, 0.1694], ["Ga", 0.5, 0.3333, 0.1694], ["Ga", 0.6667, 0.6667, 0.1694], ["Ga", 0.8333, 1.0, 0.1694], ["Ga", 0.6667, 0.1667, 0.1694], ["Ga", 0.8333, 0.5, 0.1694], ["Ga", 0.0, 0.8333, 0.1694], ["Ga", 1.0, 0.3333, 0.1694], ["N", 0.0, 0.5, 0.1833], ["N", 0.1667, 0.8333, 0.1833], ["N", 0.0, 0.0, 0.1833], ["N", 0.1667, 0.3333, 0.1833], ["N", 0.3333, 0.6667, 0.1833], ["N", 0.3333, 0.1667, 0.1833], ["N", 0.5, 0.5, 0.1833], ["N", 0.6667, 0.8333, 0.1833], ["N", 0.5, 0.0, 0.1833], ["N", 0.6667, 0.3333, 0.1833], ["N", 0.8333, 0.6667, 0.1833], ["N", 0.8333, 0.1667, 0.1833], ["Ga", 0.0, 0.5, 0.2259], ["Ga", 0.1667, 0.8333, 0.2259], ["Ga", 0.0, 0.0, 0.2259], ["Ga", 0.1667, 0.3333, 0.2259], ["Ga", 0.3333, 0.6667, 0.2259], ["Ga", 0.3333, 0.1667, 0.2259], ["Ga", 0.5, 0.5, 0.2259], ["Ga", 0.6667, 0.8333, 0.2259], ["Ga", 0.5, 0.0, 0.2259], ["Ga", 0.6667, 0.3333, 0.2259], ["Ga", 0.8333, 0.6667, 0.2259], ["Ga", 0.8333, 0.1667, 0.2259], ["N", 0.1667, 0.6667, 0.2398], ["N", 0.3333, 1.0, 0.2398], ["N", 0.1667, 0.1667, 0.2398], ["N", 0.3333, 0.5, 0.2398], ["N", 0.5, 0.8333, 0.2398], ["N", 0.5, 0.3333, 0.2398], ["N", 0.6667, 0.6667, 0.2398], ["N", 0.8333, 1.0, 0.2398], ["N", 0.6667, 0.1667, 0.2398], ["N", 0.8333, 0.5, 0.2398], ["N", 0.0, 0.8333, 0.2398], ["N", 1.0, 0.3333, 0.2398], ["H", 0.3333, 1.0, 0.262], ["H", 0.1667, 0.1667, 0.262], ["H", 0.3333, 0.5, 0.262], ["H", 0.5, 0.8333, 0.262], ["H", 0.6667, 0.6667, 0.262], ["H", 0.6667, 0.1667, 0.262], ["H", 0.8333, 0.5, 0.262], ["H", 0.0, 0.8333, 0.262], ["H", 1.0, 0.3333, 0.262], ["O", 0.1246, 0.5512, 0.6962], ["O", 0.3733, 0.1596, 0.6988], ["O", 0.9857, 0.2691, 0.7104], ["Sn", 0.6521, 0.0017, 0.6744], ["O", 0.4239, 0.2938, 0.8552], ["O", 0.2078, 0.0018, 0.911], ["Sn", 0.8202, 0.5133, 0.6744], ["Sn", 0.3703, 0.0236, 0.9375], ["O", 0.0888, 0.6582, 0.7548], ["Sn", 0.4754, 0.316, 0.671], ["O", 0.6613, 0.2344, 0.8391], ["O", 0.9841, 0.9901, 0.9593], ["Sn", 0.6241, 0.0276, 0.8856], ["Hf", 0.2017, 0.9991, 0.6779], ["O", 0.4842, 0.508, 0.9589], ["O", 0.065, 0.7452, 0.8101], ["O", 0.9195, 0.722, 0.8528], ["Sn", 0.8079, 0.9831, 0.9356], ["O", 0.781, 0.4533, 0.7485], ["Sn", 0.1837, 0.6665, 0.7934], ["O", 0.3199, 0.1642, 0.6465], ["O", 0.626, 0.5394, 0.8011], ["O", 0.1965, 0.6529, 0.8363], ["Hf", 0.4712, 0.4787, 0.8794], ["O", 0.0685, 0.3738, 0.8645], ["Sn", 0.5086, 0.9249, 0.7655], ["O", 0.359, 0.6786, 0.9601], ["O", 0.4946, 0.9928, 0.9611], ["O", 0.6767, 0.8304, 0.6508], ["O", 0.8671, 0.6771, 0.9594], ["O", 0.3995, 0.5488, 0.8456], ["Sn", 0.2706, 0.1276, 0.8761], ["O", 0.8339, 0.3675, 0.6978], ["Hf", 0.8162, 0.2965, 0.8019], ["O", 0.6418, 0.0764, 0.7987], ["O", 0.8745, 0.8733, 0.9095], ["O", 0.6135, 0.6295, 0.9051], ["O", 0.6343, 0.4275, 0.7004], ["O", 0.8038, 0.9807, 0.6962], ["O", 0.0234, 0.9189, 0.7042], ["O", 0.4874, 0.4869, 0.6503], ["O", 0.2064, 0.7039, 0.8877], ["O", 0.9279, 0.1884, 0.8136], ["O", 0.53, 0.6028, 0.7581], ["O", 0.4891, 0.9216, 0.8549], ["Sn", 0.0205, 0.8553, 0.9362], ["Sn", 0.7575, 0.9715, 0.807], ["Hf", 0.8612, 0.6887, 0.8082], ["O", 0.9283, 0.6335, 0.7093], ["O", 0.8005, 0.4652, 0.8106], ["O", 0.2696, 0.9788, 0.8498], ["Sn", 0.0985, 0.2987, 0.7811], ["O", 0.8624, 0.7185, 0.7603], ["Hf", 0.6794, 0.5636, 0.7401], ["O", 0.8148, 0.1299, 0.9598], ["O", 0.4513, 0.1902, 0.8044], ["O", 0.6533, 0.3563, 0.6487], ["O", 0.1808, 0.987, 0.7588], ["O", 0.9835, 0.1202, 0.7607], ["O", 0.3411, 0.6565, 0.6502], ["O", 0.8353, 0.6769, 0.6512], ["Sn", 0.8412, 0.1036, 0.7326], ["Sn", 0.3243, 0.3278, 0.9455], ["O", 0.765, 0.0142, 0.8511], ["O", 0.8355, 0.849, 0.8106], ["Sn", 0.9545, 0.1687, 0.864], ["O", 0.3532, 0.8786, 0.7952], ["O", 0.558, 0.8098, 0.8034], ["O", 0.9899, 0.4911, 0.9588], ["O", 0.0196, 0.9765, 0.6512], ["Hf", 0.9777, 0.4705, 0.7323], ["O", 0.7019, 0.9503, 0.7588], ["Sn", 0.3447, 0.5667, 0.7434], ["O", 0.2776, 0.2979, 0.7809], ["Sn", 0.4916, 0.6104, 0.8046], ["O", 0.3856, 0.5148, 0.7051], ["O", 0.3453, 0.2994, 0.9045], ["O", 0.3674, 0.7554, 0.7444], ["O", 0.1391, 0.3322, 0.6499], ["O", 0.8229, 0.1667, 0.651], ["O", 0.1856, 0.8734, 0.9596], ["Hf", 0.1255, 0.7722, 0.8578], ["O", 0.6625, 0.3515, 0.9613], ["O", 0.7458, 0.473, 0.9032], ["O", 0.4909, 0.0923, 0.7518], ["O", 0.3483, 0.1728, 0.9611], ["O", 0.2261, 0.8655, 0.7058], ["Sn", 0.4634, 0.0339, 0.8258], ["O", 0.1418, 0.435, 0.7467], ["Sn", 0.3502, 0.1682, 0.7658], ["Sn", 0.8525, 0.8456, 0.6779], ["O", 0.9904, 0.7131, 0.9063], ["O", 0.51, 0.0086, 0.6499], ["O", 0.817, 0.2613, 0.7558], ["O", 0.5165, 0.3375, 0.7479], ["O", 0.1586, 0.3158, 0.9606], ["Sn", 0.2349, 0.559, 0.8701], ["O", 0.9581, 0.4825, 0.648], ["O", 0.4812, 0.8132, 0.6912], ["O", 0.1993, 0.8422, 0.6512], ["O", 0.8317, 0.1322, 0.9004], ["O", 0.3025, 0.5638, 0.7889], ["Sn", 0.8012, 0.6671, 0.8893], ["O", 0.0948, 0.1119, 0.8631], ["O", 0.6508, 0.5367, 0.8566], ["O", 0.6064, 0.8833, 0.9135], ["O", 0.6867, 0.6888, 0.7009], ["O", 0.0239, 0.4352, 0.7943], ["O", 0.3539, 0.5498, 0.9023], ["Hf", 0.5016, 0.6921, 0.9349], ["Sn", 0.0547, 0.8107, 0.7375], ["Sn", 0.8304, 0.4883, 0.9409], ["O", 0.6727, 0.8125, 0.9611], ["Hf", 0.6454, 0.2649, 0.7302], ["O", 0.665, 0.1024, 0.7111], ["Sn", 0.9934, 0.3429, 0.6718], ["Hf", 0.5062, 0.6495, 0.6771], ["O", 0.4909, 0.0905, 0.9014], ["Sn", 0.2704, 0.7417, 0.6815], ["Hf", 0.5985, 0.3727, 0.8293]]}, "definitions": "The barrier for holes is the channel's valence edge less the insulator's, and that for electrons is the insulator's conduction edge less the channel's. By our own rule, the glass's valence edge passes over one filled level for every 20 anions, which in oxides usually puts it 0.2 to 0.7 eV under the highest, and with nitrogen can put it further. Its conduction edge passes over up to as many empty levels that are spread over fewer than ten atoms.", "run_times": ["r²SCAN and HSE06 on the channel's crystal (4 atoms): 11 s on 16 vCPUs (Intel Xeon).", "melt, quench and vibrations of the glass with PET-MAD, 6 runs (108 atoms): 1,080 to 2,006 s each on 4 vCPUs (AMD EPYC, Intel Xeon).", "r²SCAN relaxation of the glass in the DFT code, 6 runs (108 atoms): 212 to 473 s each on 16 vCPUs (Intel Xeon).", "levels of the glass in the DFT code, once with HSE06 and twice with dielectric-dependent PBE0, 6 runs (108 atoms): 682 to 1,866 s each on 16 vCPUs (Intel Xeon).", "melt and quench of the insulator on the channel with PET-MAD, 10 runs (288 atoms): 807 to 1,310 s each on 16 vCPUs (AMD EPYC, Intel Xeon).", "r²SCAN relaxation of the stack in the DFT code, 10 runs (378 atoms): 413 to 1,434 s each on 16 vCPUs (Intel Xeon)."]}